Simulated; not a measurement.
{"formula": "PdRhO3", "space_group": "Cmmm", "property": "relaxed structure and formation energy", "method": {"name": "r²SCAN", "program": "dft", "known_error": "On oxides and halides in our tests, it missed measured formation enthalpies by 0.07 eV per atom and volumes by 1% on average. Its competing phases and elements may have used any of our builds. Put on one zero, their energies agreed within 0.13 meV per atom in nine of ten, but about one magnetic run in fifty ended in another state."}, "notes": ["A learned potential took the relaxation's first steps, and DFT finished it. No distortion of lower symmetry was looked for, except any that an order of spins or orbitals brings, so the crystal may be unstable against one.", "The hull is built from a list of measured and predicted phases of these elements, in the same method. Most of those were relaxed by a learned potential and then loosely by DFT, which in a few left the potential's cell as it was.", "In our tests the cohesive energies of 22 transition metals missed by 0.4 eV per atom on average, and a compound carries its elements' errors in proportion.", "The states at the Fermi level are averaged over about 0.1 eV.", "A label such as Pd1 counts that element's sites, in the structure's order.", "The formation energy is relative to fcc Pd (ferromagnetic in r²SCAN, unlike the real metal; the moments lower that metal by about 10 meV per Pd atom), fcc Rh and O₂ molecules.", "Our list of phases has no other structure of this formula, so none was compared.", "Without a U, r²SCAN can turn an insulating oxide or halide with moments into a metal.", "r²SCAN can give a metal moments that are too large, or that the real one lacks, and can choose the wrong order."], "values": {"formation_energy_eV_per_atom": -0.725, "energy_above_hull_meV_per_atom": 82, "cohesive_energy_eV_per_atom": 4.34, "band_gap_eV": 0.0, "states_at_fermi_level_per_eV_per_atom": 0.28, "unenhanced_sommerfeld_coefficient_mJ_per_K2_per_mol_of_atoms": 0.67, "density_g_per_cm3": 7.64, "volume_Å3_per_atom": 11.19, "magnetic_order": "antiferromagnetic", "kind_of_order_is_decided_in_this_method": true, "net_moment_μB_per_formula_unit": 0.0, "dimensions_of_bonding": 3, "is_polar": false, "nearest_neighbours_Å": {"Pd–O": 1.93, "Rh–O": 1.96}, "neighbours": {"Pd1": "8 O (4 at 2.10 and 4 at 2.65 Å) [PdO₄ square, angles 86 to 94°]", "Pd2": "4 O at 1.93 Å and 2 Pd at 3.07 Å [PdO₄ square]", "Rh": "6 O (4 at 1.96 and 2 at 2.11 Å) [RhO₆ octahedron, angles 77 to 103°]", "O1": "2 Pd at 2.10 Å and 2 Rh at 2.11 Å", "O2": "2 Pd at 1.93 and 2.65 Å and 2 Rh at 1.96 Å"}, "shortest_distances_of_other_pairs_Å": {"Rh–Rh": 3.07, "Pd–Rh": 3.45}, "lowest_mixture_of_other_formulas": [{"formula": "RhO2", "space_group": "P4_2/mnm", "share_of_atoms": 0.6, "formation_energy_eV_per_atom": -0.956, "structure_is_from": "the Materials Project"}, {"formula": "PdO", "space_group": "P4_2/mmc", "share_of_atoms": 0.4, "formation_energy_eV_per_atom": -0.586, "structure_is_from": "the Materials Project"}], "energy_above_that_mixture_meV_per_atom": 82}, "structure": {"cell": {"a": 7.304, "b": 9.996, "c": 3.066}, "sites": [["Pd", "2a", 0, 0, 0], ["Pd", "2b", 0.5, 0, 0], ["Rh", "4f", 0.25, 0.25, 0.5], ["O", "4j", 0, 0.1441, 0.5], ["O", "8p", 0.1883, 0.3642, 0]], "relaxed_in": "r²SCAN", "before_relaxation": {"source": "a calculated one from the Alexandria database", "space_group": "Cmmm", "cell": {"a": 7.404, "b": 10.128, "c": 3.115}, "sites": [["Pd", "2a", 0, 0, 0], ["Pd", "2b", 0.5, 0, 0], ["Rh", "4f", 0.25, 0.25, 0.5], ["O", "4j", 0, 0.1432, 0.5], ["O", "8p", 0.1907, 0.365, 0]]}}, "notes_on_the_results": {"notes": ["Through its 8 O, Pd1 shares edges with 4 Pd and 8 Rh. Through its 4 O, Pd2 shares edges with 2 Pd, and corners with 8 Rh. Through its 6 O, Rh shares edges with 4 Pd and 2 Rh, and corners with 4 Pd and 2 Rh (Rh–O–Rh 120°).", "It has no gap, as the valence and conduction bands overlap, by at least 0.32 eV."]}, "run_times": {"relaxation_and_ground_state": ["The learned potential PET-MAD, first guess at the structure, which DFT may not use (10 atoms): 13 s on 4 vCPUs (AMD EPYC).", "r²SCAN single point, 10 runs: from 9 s (10 atoms, 150 k-points, light settings) to 30 s (20 atoms, 90 k-points, spin-polarised, light settings) on 4 vCPUs (AMD EPYC), summing to 2.7 min.", "r²SCAN single point, 4 runs (spin-polarised): from 8 s (20 atoms, 75 k-points, light settings) to 22 s (10 atoms, 784 k-points) on 16 vCPUs (AMD EPYC), summing to 49 s.", "r²SCAN relaxation, 3 runs (10 atoms, spin-polarised): from 10 s (336 k-points, 6 steps) to 17 s (300 k-points, 5 steps) on 16 vCPUs (AMD EPYC), summing to 43 s.", "r²SCAN single point with band energies, 3 runs (10 atoms, 784 k-points, spin-polarised): from 21 s (bands at 15 k-points) to 31 s (bands at 528 k-points) on 16 vCPUs (AMD EPYC), summing to 74 s.", "Together these used 56 vCPU-minutes."]}}